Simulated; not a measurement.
{"material": "P2₁/m MoTe₂(001) on P6₃/mmc Nb₄AlC₃(0001)", "family": "joints between two conductors", "design": {"substrate": "Nb4AlC3", "film": "MoTe2 P2_1/m", "fit": 1}, "method": "One abrupt interface between two stoichiometric slabs in vacuum, at 0 K, with the film strained to the substrate. Indices are on the axes of each space group's standard setting. Each crystal was relaxed beforehand in r²SCAN+rVV10 in VASP. The learned potential PET-MAD ranked its faces and endings, and with D3 chose the arrangement, and but for magnetic metals and some other magnets set the film's thinning and inner displacements and each slab's far face, which DFT holds as they are. r²SCAN+rVV10 in our DFT code (PAW, 480 eV, dipole correction) relaxed up to 6 Å on each side of the interface, and the same atoms of each slab alone, for up to three pairs of endings. The values are those of the pair with the highest work of separation less the cost of its two cuts, which is the potential's less what the bare slabs gain in DFT.", "check_against_measurements": {"summary": "The works were compared with published values for 30 pairs. The 6 pairs of solid elements, whose values rest on estimated surface energies, were 0.27 J/m² off (root mean square), but the 24 of a metal on a carbide, nitride or boride, mostly measured as liquid drops and then raised by 28% (the median by which the solid metals' calculated surface energies exceed their liquids' measured surface tensions), were 1.3 J/m² too high on average, and their differences hardly beat predicting none (1.15 against 1.26 J/m²). The work functions of 41 faces, nearly all of elements, were 0.31 eV off, and 0.11 eV too low on average. Works between other compounds, and the distance, are unchecked. About a fifth of the library was added after this comparison: most of its magnets, ordered alloys and semimetals, every crystal of over 24 atoms, and those with Pr, Nd or a noble gas.", "properties": {"work of separation": {"bar": "missed, with an error in a change of 1.18 J/m², against a bar of 0.45 and 1.44 for predicting no change", "least_change_taken_as_resolved": "1.45 J/m²"}, "contact potential": {"bar": "missed, with an error in a change of 0.41 eV, against a bar of 0.30 and 0.82 for predicting no change", "least_change_taken_as_resolved": "0.45 eV"}}}, "warnings": ["Nothing tests how far the two crystals would react in time, or whether this interface could be grown. Other faces, endings or oxygen contents can give very different values."], "caution": "Some of these results are doubtful; see the notes after them.", "substrate": {"formula": "Nb4AlC3", "space_group": "P6_3/mmc", "lattice_lengths_A": [3.135, 3.135, 24.262], "face": "(0001)", "cells_in_the_ending": 1, "outer_planes_before_relaxing": "Nb, C at 1.2 Å, Nb at 2.5 Å", "on_the_relaxed_bare_face": "each element's outermost atom lies at a depth of 0.0 Å for Nb, 1.1 Å for C and 9.8 Å for Al", "bare_work_function_eV": 4.6}, "film": {"formula": "MoTe2", "space_group": "P2_1/m", "lattice_lengths_A": [6.331, 3.497, 14.167], "face": "(001)", "cells_in_the_ending": 1, "outer_planes_before_relaxing": "Te, Te at 0.6 Å, Mo₂ at 2.1 Å", "on_the_relaxed_bare_face": "each element's outermost atom lies at a depth of 0.0 Å for Te and 1.9 Å for Mo", "note": "The lattice lengths are the unstrained crystal's, and the bare levels the strained film's.", "bare_work_function_eV": 4.74}, "fit": "3 cells of MoTe₂(001) on 8 of Nb₄AlC₃(0001), with [100] along [11-20], in 68.1 Å² and 100 atoms; the film is strained by +3.5% and −0.9% in the plane and −2.0% along its normal", "values": {"work_of_separation_J_per_m2": 1.95, "shortest_distance_across_A": 2.71, "contact_potential_eV": 0.14}, "standard_errors": {"contact_potential_eV": 0.02}, "definitions": {"work_of_separation_J_per_m2": "The energy to part the interface into two relaxed slabs, with the film still strained.", "shortest_distance_across_A": "The shortest distance between an atom of the substrate and one of the film.", "contact_potential_eV": "The film's work function less the substrate's, on the bare faces that join.", "standard_errors": "Rough allowances for tied endings, a field in a slab, charge in r²SCAN's bands or a semimetal's gap on the k-mesh. They aren't statistical, and leave out the method's own error."}, "search": ["the learned potential PET-MAD, with D3's dispersion, relaxed 64 placings of 4 pairs of endings, and has a work of separation of 2.32 J/m² for this one", "Nb₄AlC₃ ends, before relaxing and in one cell of its face, in Nb, C at 1.2 Å, Nb at 2.5 Å", "MoTe₂ ends, before relaxing and in one cell of its face, in Te, Te at 0.6 Å, Mo₂ at 2.1 Å"], "other_endings": ["in the same DFT with MoTe₂ ending in another arrangement of the same planes, which ranks 0.00 J/m² behind: contact potential +0.17 eV and work of separation 1.95 J/m², with a bare work function of 4.77 eV for MoTe₂ and Te–Nb nearest across (its joined cell's furthest atom, of Te, moved 0.42 Å)", "in the same DFT with Nb₄AlC₃ ending in Al, Nb at 2.3 Å and MoTe₂ ending in another arrangement of the same planes, which ranks 0.79 J/m² behind: contact potential +0.50 eV and work of separation 1.15 J/m², with a bare work function of 4.28 eV for Nb₄AlC₃, a bare work function of 4.77 eV for MoTe₂ and Te–Al nearest across (its joined cell's furthest atom, of Mo, moved 0.29 Å)", "another pair of endings ties with the first, in this ranking or in the potential's alone, so its values could have come first"], "bonding": "shortest distance across 2.71 Å (Te–Nb, the film's atom first); contacts within 1.17 times their covalent radii and 0.7 Å of both atoms' shortest: Te–Nb 20.6 per nm² at 2.71–3.15 Å", "structure": {"cell_A": [[6.271, 0.0, 0.0], [0.0, 10.861, 0.0], [0.0, 0.0, 36.0]], "symbols": "Al Nb C Nb C Nb C Nb Al Nb C Nb C Nb C Nb Al Nb C Nb C Nb C Nb Al Nb C Nb C Nb C Nb Al Nb C Nb C Nb C Nb Al Nb C Nb C Nb C Nb Al Nb C Nb C Nb C Nb Al Nb C Nb C Nb C Nb Te Te Mo Mo Te Te Te Te Mo Mo Te Te Te Te Mo Mo Te Te Te Te Mo Mo Te Te Te Te Mo Mo Te Te Te Te Mo Mo Te Te", "substrate_atoms": 64, "positions_from_the_learned_potential_A": [[1.57, 0.9, 6.53], [6.27, 0.0, 8.74], [6.27, 1.81, 9.91], [1.57, 0.91, 11.21], [6.27, 10.86, 12.54], [0.02, 1.8, 13.89], [1.56, 0.93, 15.2], [0.01, 0.01, 16.36], [4.71, 0.9, 6.53], [3.13, 0.0, 8.74], [3.13, 1.81, 9.91], [4.7, 0.91, 11.21], [3.14, 10.86, 12.54], [3.12, 1.8, 13.89], [4.7, 0.88, 15.19], [3.1, 0.0, 16.37], [3.14, 3.62, 6.53], [1.57, 2.72, 8.74], [1.57, 4.53, 9.91], [3.13, 3.62, 11.21], [1.57, 2.72, 12.55], [1.57, 4.53, 13.87], [3.11, 3.62, 15.2], [1.58, 2.73, 16.43], [1.57, 6.33, 6.53], [6.27, 5.43, 8.74], [6.27, 7.24, 9.91], [1.57, 6.34, 11.21], [6.27, 5.43, 12.55], [6.26, 7.24, 13.9], [1.56, 6.35, 15.2], [0.02, 5.42, 16.35], [0.01, 3.62, 6.53], [4.7, 2.72, 8.74], [4.7, 4.53, 9.91], [6.27, 3.62, 11.21], [4.7, 2.71, 12.55], [4.7, 4.53, 13.89], [0.03, 3.62, 15.19], [4.71, 2.71, 16.28], [4.71, 6.33, 6.53], [3.13, 5.43, 8.74], [3.13, 7.24, 9.91], [4.7, 6.34, 11.21], [3.14, 5.43, 12.55], [3.14, 7.24, 13.89], [4.7, 6.31, 15.18], [3.1, 5.43, 16.37], [3.14, 9.05, 6.53], [1.57, 8.15, 8.74], [1.57, 9.96, 9.91], [3.13, 9.05, 11.21], [1.57, 8.15, 12.56], [1.57, 9.99, 13.9], [3.12, 9.06, 15.2], [1.57, 8.15, 16.37], [0.01, 9.05, 6.53], [4.7, 8.15, 8.74], [4.7, 9.96, 9.91], [6.27, 9.05, 11.21], [4.7, 8.14, 12.55], [4.7, 9.96, 13.86], [0.01, 9.06, 15.19], [4.7, 8.14, 16.3], [1.02, 9.94, 29.47], [4.13, 8.13, 28.88], [1.64, 8.13, 27.54], [5.66, 9.94, 27.33], [3.18, 9.94, 26.02], [0.01, 8.14, 25.4], [3.57, 8.13, 22.46], [0.59, 9.9, 22.14], [3.01, 10.15, 20.64], [5.34, 8.14, 20.51], [1.59, 8.14, 19.22], [4.71, 9.92, 18.53], [1.02, 2.7, 29.47], [4.13, 0.89, 28.88], [1.64, 0.89, 27.54], [5.66, 2.7, 27.33], [3.18, 2.7, 26.02], [0.01, 0.89, 25.4], [3.65, 0.93, 22.65], [0.46, 2.7, 21.98], [2.97, 2.7, 20.77], [5.37, 0.64, 20.61], [1.56, 0.89, 18.85], [4.83, 2.71, 18.95], [1.02, 6.32, 29.47], [4.13, 4.51, 28.88], [1.64, 4.51, 27.54], [5.66, 6.32, 27.33], [3.18, 6.32, 26.02], [0.01, 4.52, 25.4], [3.64, 4.49, 22.65], [0.58, 6.37, 22.14], [3.0, 6.12, 20.64], [5.37, 4.77, 20.61], [1.56, 4.54, 18.82], [4.71, 6.36, 18.55]], "relaxed_positions_A": [[1.57, 0.9, 6.53], [6.27, 0.0, 8.74], [6.27, 1.81, 9.91], [1.57, 0.91, 11.21], [6.27, 10.86, 12.54], [-0.0, 1.81, 13.88], [1.56, 0.92, 15.18], [-0.0, 0.0, 16.33], [4.71, 0.9, 6.53], [3.13, 0.0, 8.74], [3.13, 1.81, 9.91], [4.7, 0.91, 11.21], [3.14, 10.86, 12.54], [3.13, 1.81, 13.88], [4.69, 0.89, 15.18], [3.12, -0.01, 16.33], [3.14, 3.62, 6.53], [1.57, 2.72, 8.74], [1.57, 4.53, 9.91], [3.13, 3.62, 11.21], [1.57, 2.72, 12.54], [1.56, 4.52, 13.87], [3.13, 3.62, 15.18], [1.58, 2.74, 16.38], [1.57, 6.33, 6.53], [6.27, 5.43, 8.74], [6.27, 7.24, 9.91], [1.57, 6.34, 11.21], [6.27, 5.43, 12.54], [6.27, 7.24, 13.88], [1.56, 6.35, 15.19], [0.01, 5.41, 16.33], [0.01, 3.62, 6.53], [4.7, 2.72, 8.74], [4.7, 4.53, 9.91], [6.27, 3.62, 11.21], [4.7, 2.71, 12.53], [4.7, 4.52, 13.88], [0.01, 3.6, 15.18], [4.7, 2.71, 16.26], [4.71, 6.33, 6.53], [3.13, 5.43, 8.74], [3.13, 7.24, 9.91], [4.7, 6.34, 11.21], [3.13, 5.43, 12.54], [3.12, 7.24, 13.89], [4.7, 6.32, 15.17], [3.09, 5.41, 16.34], [3.14, 9.05, 6.53], [1.57, 8.15, 8.74], [1.57, 9.96, 9.91], [3.13, 9.05, 11.21], [1.57, 8.15, 12.54], [1.57, 9.94, 13.88], [3.12, 9.04, 15.19], [1.57, 8.14, 16.35], [0.01, 9.05, 6.53], [4.7, 8.15, 8.74], [4.7, 9.96, 9.91], [6.27, 9.05, 11.21], [4.7, 8.14, 12.53], [4.71, 9.95, 13.87], [0.02, 9.05, 15.19], [4.71, 8.15, 16.31], [1.08, 9.95, 29.6], [4.19, 8.14, 29.01], [1.7, 8.14, 27.67], [5.72, 9.95, 27.45], [3.24, 9.95, 26.15], [0.07, 8.14, 25.53], [3.59, 8.14, 22.52], [0.59, 9.91, 22.14], [3.01, 10.11, 20.69], [5.32, 8.14, 20.52], [1.57, 8.14, 19.26], [4.69, 9.95, 18.59], [1.08, 2.71, 29.6], [4.19, 0.9, 29.01], [1.7, 0.9, 27.67], [5.72, 2.71, 27.45], [3.24, 2.71, 26.15], [0.07, 0.9, 25.53], [3.66, 0.91, 22.7], [0.46, 2.71, 22.02], [2.99, 2.71, 20.8], [5.35, 0.66, 20.64], [1.56, 0.89, 18.91], [4.82, 2.7, 18.97], [1.08, 6.33, 29.6], [4.19, 4.52, 29.01], [1.7, 4.52, 27.67], [5.72, 6.33, 27.45], [3.24, 6.33, 26.15], [0.07, 4.52, 25.53], [3.66, 4.51, 22.7], [0.59, 6.36, 22.14], [3.01, 6.16, 20.68], [5.34, 4.75, 20.63], [1.56, 4.53, 18.91], [4.69, 6.33, 18.58]], "largest_force_eV_per_A": 0.071}, "notes_on_the_results": {"warnings": ["MoTe₂ has few states at its Fermi level, which its faces, strain or doping can therefore move, and it's calculated without spin–orbit coupling."]}, "run_times": ["structure search with the learned potential PET-MAD and D3 (100 atoms): 300 s on 16 vCPUs (AMD EPYC).", "r²SCAN+rVV10 relaxation of a slab in our DFT code, 7 runs (36 to 100 atoms): 31 to 406 s each on 16 vCPUs (AMD EPYC, Intel Xeon).", "r²SCAN+rVV10 single point of a slab in our DFT code, 3 runs (100 atoms): 279 to 547 s each on 60 vCPUs (AMD EPYC, Intel Xeon).", "r²SCAN+rVV10 single point of a slab in our DFT code, 4 runs (36 to 64 atoms): 40 to 194 s each on 16 vCPUs (AMD EPYC, Intel Xeon)."]}